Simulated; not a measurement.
{"formula": "BaLaMnSnO6", "space_group": "Cm", "property": "piezoelectric response", "method": {"name": "r²SCAN+U (U = 1.7 eV on Mn), from the Berry phases and stresses of strained cells, the Born charges and the vibrations at Γ, at 0 K", "program": "dft", "known_error": "In our tests of r²SCAN on three crystals like wurtzite, d₃₃ was 2 to 20% from the measured one, and a soft crystal's coefficients, or those whose electrons' and atoms' parts largely cancel, can be much further off; none of those tests was on a magnet."}, "notes": ["The values leave out spin–orbit coupling.", "The remaining notes are on the crystal's structure and ground state.", "In our tests on oxides, the gap in r²SCAN with a U missed measured ones by 0.5 eV on average, and was about as often too wide as too narrow.", "r²SCAN+U can choose the wrong magnetic order, or give one to a crystal that really has none."], "caution": "Some of these results are doubtful; see the notes after them.", "structure": {"cell": {"a": 10.02, "b": 5.616, "c": 5.641, "beta": 122.98}, "sites": [["Ba", "2a", 0, 0, 0], ["La", "2a", 0.495, 0, 0.4756], ["Mn", "2a", 0.7513, 0, 0.2525], ["Sn", "2a", 0.2482, 0, 0.7442], ["O", "2a", 0.0096, 0, 0.5492], ["O", "2a", 0.4839, 0, 0.89], ["O", "4b", 0.2105, 0.2702, 0.4616], ["O", "4b", 0.2858, 0.244, 0.0557]], "relaxed_in": "r²SCAN+U (U = 1.7 eV on Mn)", "starting_structure": "a calculated one from the Alexandria database"}, "values": {"largest_longitudinal_e_C_per_m2": null, "largest_longitudinal_d_pC_per_N": null, "largest_shear_d_pC_per_N": null, "size_of_hydrostatic_d_pC_per_N": null, "largest_longitudinal_g_mV_m_per_N": null, "largest_thickness_coupling_k2_percent": null, "largest_shear_thickness_coupling_k2_percent": null, "largest_clamped_film_e31f_C_per_m2": null, "largest_harvesting_figure_GPa": null, "e_C_per_m2": null, "d_pC_per_N": null}, "ground_state": {"method": "r²SCAN+U", "program": "dft", "energy_above_hull_meV_per_atom": 61, "magnetic_order": "ferromagnetic"}, "notes_on_the_results": {"notes": ["No reliable coefficients were found. A vibration at Γ is imaginary, at 61i cm⁻¹, so in r²SCAN+U the crystal would distort, unless zero-point motion or heat holds it. The response to a strain is given only at a minimum. That vibration's kinetic energy is 72% O and 25% La. Moving the atoms along the vibration at 61i cm⁻¹ would lower the space group to P1.", "The remaining notes are on the crystal's structure and ground state.", "The gap depends on the magnetic order: on the k-points of the final runs in r²SCAN+U, an order with opposed spins at +3.3 meV per Mn has a gap about 0.4 eV wider than the given order's."]}, "run_times": {"this_property": ["r²SCAN+U finite-difference Γ-point phonons with their ground state (10 atoms, 180 k-points, spin-polarised): 4.1 min on 16 vCPUs (AMD EPYC).", "r²SCAN+U single point with Berry-phase polarisation, 37 runs (10 atoms, 7×7×7 k-mesh, spin-polarised): 12 to 31 s each on 16 vCPUs, summing to 13 min.", "HSE06 single point (10 atoms, 4×4×4 k-mesh, spin-polarised): 94 s on 16 vCPUs (AMD EPYC).", "HSE06 DFPT permittivity and Born charges with their ground state (10 atoms, 4×4×4 k-mesh, further k-points of its own for the field's response, spin-polarised): 2.9 min on 32 vCPUs (AMD EPYC).", "Together these used 6.4 vCPU-hours."]}}